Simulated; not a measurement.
{"formula": "Au6Zn", "space_group": "P4/mmm", "property": "Mössbauer parameters", "of": {"nucleus": "197Au"}, "method": {"name": "r²SCAN", "program": "dft", "known_error": "Those of linear gold(I) were 11 to 38% too small, and those of square-planar gold(III) up to 1.9 mm/s off, most of all where the measured one is near zero."}, "notes": ["Spin–orbit coupling is left out, which can move the gradients at and beside Au. In our tests it moved some heavy elements' by next to nothing, and Bi's in Bi₂Se₃ by over half."], "caution": "The crystal's structure or ground state is in some doubt; see the notes after the results.", "values": {"sites": {"Au1": {"isomer_shift_mm_per_s": null, "quadrupole_splitting_mm_per_s": -1.36, "Vzz_1e21_V_per_m2": -12.8, "asymmetry": 0, "Vzz_axis": "along c"}, "Au2": {"isomer_shift_mm_per_s": null, "quadrupole_splitting_mm_per_s": -1.48, "Vzz_1e21_V_per_m2": -14.0, "asymmetry": 0, "Vzz_axis": "along c"}, "Au3": {"isomer_shift_mm_per_s": null, "quadrupole_splitting_mm_per_s": 0.89, "Vzz_1e21_V_per_m2": 8.27, "asymmetry": 0.33, "Vzz_axis": "along c"}}}, "structure": {"cell": {"a": 3.992, "c": 8.071}, "sites": [["Au", "1a", 0, 0, 0], ["Au", "1d", 0.5, 0.5, 0.5], ["Au", "4i", 0, 0.5, 0.2454], ["Zn", "1b", 0, 0, 0.5]], "relaxed_in": "r²SCAN", "starting_structure": "a calculated one from the Alexandria database"}, "ground_state": {"method": "r²SCAN", "program": "dft", "energy_above_hull_meV_per_atom": 70, "magnetic_order": "none"}, "notes_on_the_results": {"notes": ["The parameters are for atoms at rest. Velocities are for the γ ray of 77.3 keV. The splitting has the sign of eQVzz, for the ground level's tabulated quadrupole moment Q of +547 mb (Stone, IAEA, INDC(NDS)-0833, 2021). A site's number counts its element's sites in the structure's order.", "At Au1 the isomer shift comes out as +1.19 mm/s.", "At Au2 the isomer shift comes out as +0.37 mm/s.", "At Au3 the isomer shift comes out as +0.34 mm/s.", "By Löwdin's projections in the DFT code, Au1's d orbitals hold 9.78 electrons, and dxy + dx²−y² − (dxz + dyz)/2 − dz² is +0.04, with z along the axis of Vzz; Au2's d orbitals hold 9.80 electrons, and dxy + dx²−y² − (dxz + dyz)/2 − dz² is +0.01, with z along the axis of Vzz; Au3's d orbitals hold 9.77 electrons, and dxy + dx²−y² − (dxz + dyz)/2 − dz² is −0.02, with z along the axis of Vzz. These counts move charge from anions to cations, so they compare only between sites with like neighbours, and to about 0.03 electron. A positive imbalance makes Vzz more positive, but uneven p orbitals, which aren't counted, often outweigh it.", "The isomer shift is against a source in Pt, from the density at the nucleus by a straight line that is fitted to the measured shifts of 12 sites. It misses those by nearly a fifth of their range, so the shift isn't given as a value.", "The remaining notes are on the crystal's structure and ground state.", "Another structure of this formula, one from Alexandria in space group R-3m, lies 26 meV per atom below the crystal."]}, "run_times": {"this_property": ["r²SCAN single point with electric field gradients (7 atoms, 3,072 k-points): 35 s on 4 vCPUs (Intel Xeon).", "r²SCAN single point with electric field gradients on a coarser k-mesh as a check (7 atoms, 1,440 k-points): 78 s on 4 vCPUs (Intel Xeon).", "r²SCAN single point (7 atoms, 648 k-points): 26 s on 4 vCPUs (Intel Xeon).", "Together these used 9.3 vCPU-minutes."]}}